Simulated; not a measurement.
{"formula": "Pr3WO6Cl3", "space_group": "P6_3/m", "property": "phonon spectrum", "method": {"name": "harmonic phonons by finite displacements in r²SCAN", "program": "Our DFT code for the forces and phonopy 4.13 for the interpolation, with our own scripts for the force constants and sums", "known_error": "In our tests of r²SCAN on insulators without moments, the highest optical frequency at Γ, without any longitudinal shift, was typically 1.3% from the measured one (91 crystals) and the entropy at 298 K 1.2% (62), with nine in ten within about 6 and 4%, but one soft polar mode was 30% too low."}, "notes": ["The force constants are from frozen waves at 4 distinct wavevectors, on a superlattice that is at least 10 Å across.", "The LO–TO splitting is from Born charges and ε∞ found by perturbation theory in our DFT code with r²SCAN.", "The sums over the modes are given whether or not the crystal survives to each temperature, and leave out anharmonicity and thermal expansion.", "The sums also lack the part of the 4f electrons that are held in the core.", "An instability between the calculated wavevectors could be missed, as could a weak one to a uniform strain.", "The Debye temperature is that of a Debye spectrum with the same mean frequency, and can lie far from the usual one, which rests on the sound waves.", "The dispersion's lines are in the reciprocal axes of the conventional cell, and run from Γ up to the wave that doubles the primitive cell. A point with * is interpolated, which is least sure for the lowest branches, and can make a real mode imaginary. At ζ = 0 the longitudinal modes have their shift for that direction.", "Our tests of these vibrations against measurement had no crystal with a partly filled 4f shell in the core.", "The values leave out spin–orbit coupling.", "The remaining notes are on the crystal's structure and ground state.", "Pr is calculated as trivalent, with its 4f electrons held in the core, so their moment and levels are left out. Its PAW file is pslibrary's, regenerated with an added f projector that was set by agreement with VASP.", "Pr's filled 4f level can really lie above the anions' bands, and narrow the gap greatly.", "The gap in r²SCAN is usually too narrow, unless a real 4f level lies inside it.", "The ground state's values with spin–orbit coupling are our DFT code's without it, plus the changes that VASP finds in r²SCAN, since our DFT code can't add it with our PAW files that hold 4f electrons in the core."], "structure": {"cell": {"a": 9.366, "c": 5.401}, "sites": [["Pr", "6h", 0.4045, 0.0905, 0.25], ["W", "2c", "1/3", "2/3", 0.25], ["O", "12i", 0.1624, 0.5255, 0.0211], ["Cl", "6h", 0.0478, 0.8073, 0.25]], "relaxed_in": "r²SCAN", "starting_structure": "a calculated one from the Materials Project"}, "values": {"has_imaginary_modes": false, "highest_frequency_cm-1": 781, "optical_frequencies_at_gamma_cm-1": [81, 91, 91, 92, 92, 98, 101, 114, 114, 114, 114, 118, 118, 135, 140, 140, 149, 149, 150, 153, 155, 159, 164, 164, 171, 171, 171, 175, 175, 193, 200, 200, 204, 205, 208, 208, 216, 216, 223, 223, 224, 237, 237, 265, 288, 308, 315, 335, 343, 343, 355, 374, 374, 392, 392, 453, 453, 486, 486, 514, 514, 525, 525, 561, 561, 565, 590, 595, 613, 613, 617, 658, 658, 778, 781], "frequencies_at_zone_boundary_cm-1": {"M": [47, 47, 60, 68, 83, 86, 89, 94, 102, 109, 109, 110, 110, 116, 117, 120, 133, 134, 136, 142, 146, 151, 155, 157, 157, 161, 164, 170, 174, 177, 186, 190, 191, 197, 200, 201, 205, 214, 214, 217, 223, 225, 226, 231, 233, 238, 277, 284, 310, 312, 336, 340, 344, 364, 369, 374, 394, 447, 455, 458, 485, 494, 510, 513, 525, 540, 541, 561, 579, 587, 604, 611, 611, 642, 665, 676, 779, 781], "A": [81, 81, 81, 81, 91, 91, 104, 104, 104, 104, 108, 108, 123, 123, 123, 123, 134, 134, 134, 134, 151, 151, 157, 157, 162, 162, 164, 164, 164, 164, 176, 176, 176, 176, 203, 203, 215, 215, 225, 225, 225, 225, 281, 281, 281, 281, 288, 288, 304, 304, 391, 391, 391, 391, 433, 433, 433, 433, 474, 474, 492, 492, 492, 492, 554, 554, 557, 557, 557, 557, 600, 600, 600, 600, 655, 655, 775, 775], "L": [86, 86, 92, 92, 93, 93, 96, 96, 99, 99, 108, 108, 113, 113, 126, 126, 131, 131, 136, 136, 143, 143, 162, 162, 164, 164, 166, 166, 172, 172, 176, 176, 181, 181, 206, 206, 208, 208, 219, 219, 228, 228, 275, 275, 280, 280, 290, 290, 310, 310, 389, 389, 400, 400, 429, 429, 435, 435, 462, 462, 495, 495, 502, 502, 549, 549, 558, 558, 569, 569, 586, 586, 601, 601, 654, 654, 774, 774]}, "dispersion_cm-1": {"(ζ, 0, 0)": {"ζ = 0": [0, 0, 0, 81, 91, 91, 92, 92, 98, 101, 114, 114, 114, 114, 118, 126, 135, 140, 140, 149, 150, 153, 154, 155, 159, 164, 171, 171, 171, 175, 175, 190, 193, 200, 200, 204, 205, 208, 208, 216, 223, 223, 224, 237, 237, 243, 265, 288, 308, 315, 335, 343, 343, 355, 374, 374, 392, 451, 453, 453, 486, 486, 514, 514, 525, 537, 561, 561, 565, 590, 595, 613, 617, 659, 659, 667, 778, 781], "ζ = 1/4*": [28, 29, 52, 73, 80, 89, 91, 95, 97, 106, 111, 113, 113, 115, 119, 124, 136, 138, 138, 143, 149, 152, 155, 157, 158, 162, 166, 171, 173, 176, 180, 190, 195, 195, 199, 202, 208, 211, 212, 216, 221, 224, 225, 235, 237, 239, 270, 287, 309, 313, 335, 342, 344, 359, 372, 374, 393, 448, 454, 456, 486, 489, 514, 518, 520, 537, 552, 561, 572, 592, 596, 612, 615, 649, 662, 673, 779, 781], "ζ = 1/2": [47, 47, 60, 68, 83, 86, 89, 94, 102, 109, 109, 110, 110, 116, 117, 120, 133, 134, 136, 142, 146, 151, 155, 157, 157, 161, 164, 170, 174, 177, 186, 190, 191, 197, 200, 201, 205, 214, 214, 217, 223, 225, 226, 231, 233, 238, 277, 284, 310, 312, 336, 340, 344, 364, 369, 374, 394, 447, 455, 458, 485, 494, 510, 513, 525, 540, 541, 561, 579, 587, 604, 611, 611, 642, 665, 676, 779, 781]}, "(ζ, ζ, 0)": {"ζ = 0": [0, 0, 0, 81, 91, 91, 92, 92, 98, 101, 114, 114, 114, 114, 118, 126, 135, 140, 140, 149, 150, 153, 154, 155, 159, 164, 171, 171, 171, 175, 175, 190, 193, 200, 200, 204, 205, 208, 208, 216, 223, 223, 224, 237, 237, 243, 265, 288, 308, 315, 335, 343, 343, 355, 374, 374, 392, 451, 453, 453, 486, 486, 514, 514, 525, 537, 561, 561, 565, 590, 595, 613, 617, 659, 659, 667, 778, 781], "ζ = 1/3*": [55, 55, 62, 65, 65, 86, 90, 104, 107, 107, 110, 112, 112, 113, 113, 124, 132, 132, 140, 140, 144, 144, 152, 154, 160, 162, 162, 172, 172, 182, 189, 189, 192, 196, 201, 201, 201, 217, 217, 220, 220, 225, 226, 226, 230, 240, 281, 281, 311, 311, 338, 338, 345, 367, 367, 374, 395, 452, 452, 456, 486, 500, 500, 513, 533, 533, 544, 562, 583, 583, 608, 608, 611, 651, 651, 679, 780, 780], "ζ = 1/2": [47, 47, 60, 68, 83, 86, 89, 94, 102, 109, 109, 110, 110, 116, 117, 120, 133, 134, 136, 142, 146, 151, 155, 157, 157, 161, 164, 170, 174, 177, 186, 190, 191, 197, 200, 201, 205, 214, 214, 217, 223, 225, 226, 231, 233, 238, 277, 284, 310, 312, 336, 340, 344, 364, 369, 374, 394, 447, 455, 458, 485, 494, 510, 513, 525, 540, 541, 561, 579, 587, 604, 611, 611, 642, 665, 676, 779, 781]}, "(0, 0, ζ)": {"ζ = 0": [0, 0, 0, 81, 91, 91, 92, 92, 98, 101, 114, 114, 114, 114, 118, 118, 135, 140, 140, 149, 149, 150, 153, 155, 164, 164, 171, 171, 171, 175, 175, 193, 196, 200, 200, 204, 205, 208, 208, 216, 216, 223, 223, 224, 237, 237, 265, 288, 308, 315, 343, 343, 355, 374, 374, 392, 392, 453, 453, 476, 486, 486, 514, 514, 525, 525, 561, 561, 565, 595, 613, 613, 617, 658, 659, 659, 778, 781], "ζ = 1/4*": [44, 44, 80, 88, 91, 91, 98, 103, 103, 103, 108, 108, 112, 112, 124, 124, 137, 138, 138, 144, 146, 146, 157, 158, 158, 158, 168, 168, 170, 173, 173, 178, 192, 192, 199, 202, 211, 219, 219, 221, 227, 227, 244, 244, 264, 264, 275, 292, 303, 312, 371, 371, 379, 379, 405, 408, 408, 445, 445, 483, 483, 484, 515, 515, 526, 526, 558, 569, 569, 576, 597, 597, 635, 640, 640, 660, 776, 779], "ζ = 1/2": [81, 81, 81, 81, 91, 91, 104, 104, 104, 104, 108, 108, 123, 123, 123, 123, 134, 134, 134, 134, 151, 151, 157, 157, 162, 162, 164, 164, 164, 164, 176, 176, 176, 176, 203, 203, 215, 215, 225, 225, 225, 225, 281, 281, 281, 281, 288, 288, 304, 304, 391, 391, 391, 391, 433, 433, 433, 433, 474, 474, 492, 492, 492, 492, 554, 554, 557, 557, 557, 557, 600, 600, 600, 600, 655, 655, 775, 775]}}, "density_of_states": {"bin_width_cm-1": 40, "percent_of_modes": [0, 3, 15, 13, 12, 12, 4, 5, 1, 6, 3, 4, 5, 4, 5, 3, 3, 0, 0, 3]}, "mean_frequency_cm-1": 296, "mean_frequency_by_element_cm-1": {"Pr": 128, "W": 202, "O": 451, "Cl": 184}, "debye_temperature_of_the_mean_frequency_K": 567, "widest_gap_cm-1": 95, "branch_groups": [{"branches": 48, "range_cm-1": [0, 294], "kinetic_energy_percent": {"Pr": 37, "Cl": 37, "O": 16, "W": 10}}, {"branches": 2, "range_cm-1": [302, 315], "kinetic_energy_percent": {"O": 86}}, {"branches": 26, "range_cm-1": [335, 679], "kinetic_energy_percent": {"O": 94}}, {"branches": 2, "range_cm-1": [774, 781], "kinetic_energy_percent": {"O": 100}}], "zero_point_energy_meV_per_atom": 55.0, "vibrational_free_energy_meV_per_atom": {"50 K": 55, "100 K": 53, "200 K": 40, "298 K": 19, "600 K": -83, "1000 K": -275}, "vibrational_entropy_J_per_K_mol_atoms": {"50 K": 1.8, "100 K": 6.9, "200 K": 16.6, "298 K": 24.2, "600 K": 39.7, "1000 K": 52.0}, "isochoric_heat_capacity_J_per_K_mol_atoms": {"50 K": 4.4, "100 K": 10.6, "200 K": 17.2, "298 K": 20.4, "600 K": 23.6, "1000 K": 24.4}, "isochoric_specific_heat_at_298_K_J_per_g_K": 0.329, "mean_on_site_force_constant_N_per_m": {"Pr": 164, "W": 675, "O": 217, "Cl": 76}, "rms_displacement_along_one_axis_at_298_K_Å": {"Pr": 0.072, "W": 0.057, "O": 0.078, "Cl": 0.092}, "rms_displacement_along_one_axis_at_0_K_Å": {"Pr": 0.033, "W": 0.026, "O": 0.054, "Cl": 0.053}, "rms_displacement_by_axis_at_298_K_Å": {"Pr": {"c": 0.071, "perpendicular to c": 0.072}, "W": {"c": 0.057, "perpendicular to c": 0.057}, "O": {"c": 0.076, "perpendicular to c": 0.079}, "Cl": {"c": 0.088, "perpendicular to c": 0.094}}}, "ground_state": {"method": "r²SCAN", "program": "our DFT code", "energy_above_hull_meV_per_atom": 0, "magnetic_order_without_4f_moments": "none"}, "notes_on_the_results": {"notes": ["The optical frequencies at Γ are without the shift of the longitudinal modes, which takes none above the highest.", "The zone's boundary is listed only where a wave doubles the cell. The softest mode there has 56% of its kinetic energy on Pr, 25% on W and 12% on O, and moves the atoms mostly perpendicular to c."]}, "run_times": {"this_property": ["Our DFT code, r²SCAN single point (26 atoms, 72 k-points): 34 s on 4 vCPUs (AMD EPYC).", "Our DFT code, r²SCAN single point, 66 runs: from 21 s (26 atoms, 72 k-points) to 92 s (52 atoms, 36 k-points) on 16 vCPUs, summing to 65 min.", "Our DFT code, r²SCAN DFPT permittivity and Born charges with their ground state (26 atoms, 45 k-points, 96-point k-mesh for the field's response in a reduced basis): 3.8 min on 16 vCPUs (AMD EPYC).", "phonopy, phonon spectrum and thermal properties from given force constants (26 atoms): 5 s on 4 vCPUs (AMD EPYC).", "phonopy, phonon density of states from given force constants (26 atoms): 3 s on 4 vCPUs (AMD EPYC).", "phonopy, phonon dispersion from given force constants (26 atoms): 2 s on 4 vCPUs (AMD EPYC).", "Together these used 18 vCPU-hours."]}}